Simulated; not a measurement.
{"film": "amorphous In–Ga–Zn oxide (In:Ga:Zn = 3:2:1)", "defect": "one added H", "method": "Plane-wave PAW DFT in VASP 6.6.1, with the potentials In_d, Ga_d_GW, Zn, O and H, at 450 eV, in a periodic amorphous cell of about 72 metal atoms, made self-consistent at the one k-point (¼, ¼, ¼). Each run begins with a rough one in PBEsol, which in a charged cell gives a BRMIX warning, as it starts from neutral atoms. Every run is a single point at a structure that r²SCAN relaxed in our DFT code, in a cell that a learned potential had quenched. A defect's structure is a minimum from a search about one site. It needn't be the lowest there, nor its charge the stable one. The cell has one defect for about 100 O, and a uniform background cancels any charge. Its O are matched to the perfect film's by the least movement, which also names any vacant site, and a distance from the defect is from the nearest of that site and its H. r²SCAN and LAK are meta-GGAs, and HSE06 is a screened hybrid. A quadrupole coupling, as NMR sees it, is C_Q = eQV_zz/h, where V_zz is the largest principal value in size of the electric field gradient at the nucleus, with the atoms at rest and no spin. η is that tensor's asymmetry, from 0 to 1, and near 1 the sign of C_Q means little. Q is 2.85783 for ²H, −25.58 for ¹⁷O, 772 for ¹¹⁵In, 107 for ⁷¹Ga and 122 for ⁶⁷Zn, in mb (Pyykkö, Mol. Phys. 116, 1328, 2018), the last good to 8%. The cores are frozen, so their polarisation is left out. The atoms described are any H, any hydroxyl's O, the nearest metal to any H on metal and, where electrons are trapped, the nearby metal or pair of metals whose spheres gain most s electrons in r²SCAN. Beside an H, those must also match the metals that hold the electrons in our DFT code. If that leaves no O or no metal, the most changed one is added, which is that within 4 Å whose 1s level the defect moves most, up or down. In, Ga and Zn count as bonded to O within 2.65, 2.35 and 2.5 Å, and to H within 2.45, 2.2 and 2.25, and H to O within 1.3.", "film's_making": "The film is modelled by 8 cubic, periodic and stoichiometric cells of 174 atoms, with no surface and no hydrogen of their own. A learned potential cooled each from a melt, at 10 K/ps from 1,900 to 700 K, at no pressure. r²SCAN relaxed the cells to zero pressure, though a cube keeps a shear stress of about 1 GPa, and aged them: it put a vacancy (neutral, and +2) or a proton at each O, or a hydride beside each metal atom, relaxed, undid that and relaxed again, and kept any form that was over 0.04 eV lower with no O–O or metal–metal bond. A wider search can still find lower ones. A sputtered or ALD film isn't made so, and its structure may differ.", "known_errors": "Against PySCF's r²SCAN with all electrons in 11 small molecules, the gradients at In, Ga and Zn were on average 10 to 12% too small with the usual potentials, and 2 to 4% with semicore ones, which free the next s and p shells. With either they were about 4% too small at O, and 3% too large at H. In four cells of amorphous InGaZnO₄, semicore potentials raised In's by 10%, Ga's by 9% and Zn's by 4%. No value here is corrected for that. In five defects' cells with the usual potentials, a cutoff of 600 eV or four k-points moved an element's in r²SCAN by under 1% on average. No larger cell was tried, and no second code has repeated a film.", "lab_check": "Against seven measured couplings of Zn, Ga and O in crystalline oxides and hydroxides, r²SCAN's median miss was 20%, which misses our bar of 15%, LAK's 20% and HSE06's 18%. r²SCAN's were 20 to 26% too small at three Ga, 43% at the one Zn, and up to 17% too large at three O. With semicore potentials, which we tried afterwards, its median miss was 18%. We found none at In or H, or in a film.", "series": "Quadrupole couplings: added H atoms in amorphous In–Ga–Zn oxide (In:Ga:Zn = 3:2:1)", "cell": {"name": "cell 8, site 129", "atoms_with_no_defect": "In36 Ga24 Zn12 O102", "side_Å": 13.08, "film's_density_g/cm³": 6.15}, "charge": "−1", "hydrogen_is": "a hydroxyl", "atoms_within_4_Å_of_the_defect_or_described_below,_by_their_numbers_in_this_cell,_xyz_in_Å": "H 174: 0.00 0.00 0.00; O 170: -0.45 0.86 -0.13; O 84: 0.95 -1.46 0.47; Zn 60: 1.83 0.25 -1.49; Ga 40: -0.49 1.56 1.73; Ga 52: -2.42 0.42 0.18; O 94: 0.43 -0.61 -2.44; O 146: -2.13 -1.38 -0.40; O 151: -1.58 0.05 2.04; Ga 38: -1.08 -1.49 -1.92; O 81: 1.53 1.67 1.58; In 30: -0.62 -1.73 2.19; In 13: 2.40 -0.35 1.72; Ga 59: 1.30 -2.82 -0.78; O 129: 3.33 -0.08 -0.27; O 92: 1.72 2.31 -1.72; O 152: -2.21 2.32 1.10; O 90: 1.05 -1.05 3.23; O 110: -0.27 -3.16 -1.67; O 105: -3.13 1.03 -1.51; In 7: 1.65 3.43 0.12; O 140: -0.99 3.29 -1.67", "about_this_form": ["A wider search in r²SCAN has since found a lower form at this site and charge.", "Its H is bonded as at charge +1, and metals nearby trap the two further electrons. Except in Ga-rich films with no In, such forms nearly always lie over their site's form at +1 in HSE06, even with the Fermi level at the conduction edge.", "The film doesn't go back once this defect is undone, so its changes include a lasting rearrangement."], "nuclei": [{"nucleus": "²H of atom 174", "is": "a hydroxyl's H", "neighbours_(and_how_many_O_each_metal_has)": "nearest O at 0.984 and 1.80 Å; its O has Ga at 1.99 Å (5 O), Ga at 2.04 Å (6 O)", "C_Q_MHz": {"r²SCAN": 0.228, "LAK": 0.226, "HSE06": 0.23}, "η": {"r²SCAN": 0.01, "LAK": 0.01, "HSE06": 0.0}}, {"nucleus": "¹⁷O of atom 170", "is": "a hydroxyl's O", "neighbours_(and_how_many_O_each_metal_has)": "Ga at 1.99 Å (5 O), Ga at 2.04 Å (6 O); H at 0.984 Å", "from_the_defect_Å": 0.98, "in_the_perfect_film": "Ga at 1.98 Å (5 O), In at 2.10 Å (6 O), Zn at 2.11 Å (4 O), In at 2.11 Å (5 O)", "moved_from_there_Å": 3.22, "in_the_perfect_film_in_r²SCAN": {"C_Q_MHz": 4.28, "η": 0.27}, "C_Q_MHz": {"r²SCAN": -5.52, "LAK": -5.8, "HSE06": -5.56}, "η": {"r²SCAN": 0.51, "LAK": 0.45, "HSE06": 0.51}}, {"nucleus": "¹¹⁵In of atom 7", "is": "a metal with a share of the trapped electrons", "neighbours": "O at 2.15, 2.17, 2.29 and 2.44 Å; nearest metal Zn at 2.75 Å", "from_the_defect_Å": 3.81, "in_the_perfect_film": "O at 2.09, 2.09, 2.11, 2.18 and 2.21 Å; nearest metal Zn at 2.94 Å", "moved_from_there_Å": 0.33, "s_electrons_gained_in_r²SCAN": 0.12, "in_the_perfect_film_in_r²SCAN": {"C_Q_MHz": -130, "η": 0.63}, "C_Q_MHz": {"r²SCAN": -234, "LAK": -250, "HSE06": -252}, "η": {"r²SCAN": 0.12, "LAK": 0.13, "HSE06": 0.12}}], "other_atoms_within_4_Å": {"columns": "the atom (and its neighbours), its distance from the defect in Å, C_Q in MHz in the perfect film in r²SCAN, the same here in r²SCAN, LAK and HSE06, and η here in r²SCAN", "rows": ["O 84 (In2Ga, was In2GaZn) 1.80 3.76 -3.75 -3.59 -3.89 0.66", "Zn 60 (4 O, was 5 O) 2.37 -33.1 -24.8 -25.2 -25.7 0.58", "Ga 40 (5 O) 2.38 -17.4 -21.0 -21.2 -21.7 0.96", "Ga 52 (6 O, was 5 O) 2.46 -17.7 4.1 4.2 4.2 0.09", "O 94 (Ga2Zn) 2.56 5.29 5.80 5.45 5.95 0.42", "O 146 (Ga2Zn, was InGa2Zn) 2.57 2.72 4.18 3.97 4.33 0.41", "O 151 (InGa2) 2.58 4.78 3.80 3.53 3.92 0.55", "Ga 38 (4 O) 2.66 14.8 19.8 19.8 20.5 0.80", "O 81 (In3Ga) 2.76 -1.80 2.38 2.29 2.40 0.78", "In 30 (5 O, was 6 O) 2.86 -198 -302 -300 -320 0.59", "In 13 (6 O) 2.97 192 139 137 145 0.41", "Ga 59 (4 O) 3.20 8.9 11.1 11.1 11.4 0.46", "O 129 (In3Zn) 3.34 2.14 1.84 1.79 1.85 0.34", "O 92 (InGaZn2) 3.35 2.57 2.90 2.74 3.01 0.58", "O 152 (In2Ga2) 3.39 -2.58 -3.01 -2.79 -3.13 0.25", "O 90 (In3) 3.55 4.53 3.85 3.58 4.08 0.39", "O 110 (InGa2) 3.59 5.48 5.59 5.19 5.84 0.19", "O 105 (Ga2Zn) 3.63 5.24 5.13 4.75 5.34 0.44", "O 140 (InGa2) 3.82 4.76 5.48 5.03 5.69 0.39"]}, "run_times": ["r²SCAN ground state, with core levels and field gradients, in VASP, 2 runs (174 to 175 atoms): 703 to 1,667 s each on 16 vCPUs (Intel Xeon).", "LAK ground state, with core levels and field gradients, in VASP (175 atoms): 774 s on 16 vCPUs (AMD EPYC).", "HSE06 ground state, with core levels and field gradients, in VASP (175 atoms): 3,495 s on 16 vCPUs (Intel Xeon)."]}